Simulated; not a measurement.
{"formula": "TiCr", "space_group": "P2_1/m", "property": "magnetic ground state among collinear orders", "method": {"name": "r²SCAN", "program": "dft", "known_error": "On metals of V to Ni other than oxides and halides in our tests, it told rightly whether a magnet has a net moment or is an antiferromagnet in 82 of 96, made strong magnets' net moments 14% too large on average, and gave moments to 13 of 22 that have no magnetic order. Its competing phases and elements may have used any of our builds. Put on one zero, their energies agreed within 0.13 meV per atom in nine of ten, but about one magnetic run in fifty ended in another state."}, "notes": ["The moments are spins alone, and a site's is that within a sphere whose radius is about 0.4 of its atom's shortest bond.", "A label such as Ti1 counts that element's sites, in the structure's order.", "r²SCAN puts the magnetic metals Cr, Fe and Co too low in energy beside many of their compounds, so one that has been made can seem unstable, most of all where that element is among its competing phases.", "Plain r²SCAN's moments in the antiferromagnetic metals that we tested were about right where the measured ones are large, but 1 to 2 μB too high where those are about 2 μB or less. Plain r²SCAN also gives moments, small or large, to many metals that have no magnetic order."], "caution": "Some of these results are doubtful; see the notes after them.", "structure": {"cell": {"a": 5.17, "b": 4.349, "c": 5.383, "beta": 100.73}, "sites": [["Ti", "2e", 0.1165, 0.25, 0.1828], ["Ti", "2e", 0.6626, 0.25, 0.4456], ["Cr", "2e", 0.1496, 0.25, 0.6969], ["Cr", "2e", 0.6092, 0.25, 0.9364]], "relaxed_in": "r²SCAN", "starting_structure": "a calculated one from the Open Quantum Materials Database"}, "values": {"magnetic_order": "antiferromagnetic", "kind_of_order_is_decided_in_this_method": true, "net_moment_μB_per_formula_unit": 0.0, "site_moments_μB": {"Ti1": [0.64, -0.64], "Ti2": [0.12, -0.12], "Cr1": [1.92, -1.92], "Cr2": [2.48, -2.48]}, "list_of_orders": [{"order": "the ground state's order (spins opposed in all of the Cr1–Cr2 pairs at 2.53 Å, all of the Cr2–Cr2 pairs at 2.69 Å, none of the Cr1–Cr1 pairs at 3.12 Å and none of the Cr1–Cr2 pairs at 3.19 Å)", "energy_meV_per_magnetic_atom": -97}, {"order": "spins opposed in all of the Cr1–Cr2 pairs at 2.53 Å, all of the Cr2–Cr2 pairs at 2.69 Å, all of the Cr1–Cr1 pairs at 3.12 Å and all of the Cr1–Cr2 pairs at 3.19 Å", "energy_meV_per_magnetic_atom": -95}, {"order": "spins opposed in all of the Cr1–Cr2 pairs at 2.53 Å, all of the Cr2–Cr2 pairs at 2.69 Å, all of the Cr1–Cr1 pairs at 3.12 Å and none of the Cr1–Cr2 pairs at 3.19 Å", "energy_meV_per_magnetic_atom": -69}, {"order": "spins opposed in all of the Cr1–Cr2 pairs at 2.53 Å, none of the Cr2–Cr2 pairs at 2.69 Å, none of the Cr1–Cr1 pairs at 3.12 Å and all of the Cr1–Cr2 pairs at 3.19 Å", "energy_meV_per_magnetic_atom": 0}]}, "ground_state": {"method": "r²SCAN", "program": "dft", "energy_above_hull_meV_per_atom": 76}, "notes_on_the_results": {"notes": ["By their coarse meshes of k-points, the list's energies can be several meV off.", "Spins are opposed in all of the Cr1–Cr2 pairs at 2.48 Å and in all of the Cr2–Cr2 pairs at 2.60 Å.", "This is the lowest state found from 26 collinear starts. The list's distances and energies, per Cr, are from rougher runs with fewer k-points, on the structure relaxed from parallel spins. With the two compared states relaxed and with the full k-points, this state lies 163 meV per Cr below the state that parallel spins led to. Some spins of a parallel start turned over by themselves, so there is no relaxed parallel state to compare with. The list leaves out further states, from −48 up."]}}